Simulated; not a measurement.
{"formula": "RbPrNb2O7", "space_group": "Imma", "property": "infrared spectrum", "method": {"name": "r²SCAN, from the harmonic vibrations at Γ and the Born charges", "program": "our DFT code", "known_error": "In our tests of r²SCAN on 200 measured infrared and Raman lines of 41 crystals, half of the frequencies were within 1.6% and nine in ten within 7%, soft ones worst, but no intensity was compared with a measurement; none of those tests used our PAW files with 4f in the core."}, "notes": ["By symmetry, the optical modes are 8Ag + 6B1g + 6B2g + 10B3g, seen in Raman spectra alone; 11B1u + 9B2u + 8B3u, seen in infrared spectra alone; and 5Au, seen in neither.", "Only a few kinds of bond are examined in naming a mode's motion, so it may also stretch others.", "The lines are at their harmonic, transverse frequencies, and a negative one is imaginary. Stability away from Γ wasn't calculated. Intensities are areas, averaged over directions and for a mole of the formula as it's written. A relative one has the largest as 100, and is null where symmetry forbids the line. Brackets give the direction of the field that is absorbed. Only the main shares of the kinetic energy are given.", "The remaining notes are on the crystal's structure and ground state.", "Pr is calculated as trivalent, with its 4f electrons held in the core, so their moment and levels are left out. Its PAW file is pslibrary's, regenerated with an added f projector that was set by agreement with VASP.", "Pr's filled 4f level can really lie above the anions' bands, and narrow the gap greatly.", "The gap in r²SCAN is usually too narrow, unless a real 4f level lies inside it."], "caution": "Some of these results are doubtful; see the notes after them.", "structure": {"cell": {"a": 5.463, "b": 22.111, "c": 5.523}, "sites": [["Rb", "4a", 0, 0, 0], ["Pr", "4e", 0, 0.25, 0.0108], ["Nb", "8h", 0, 0.1475, 0.5045], ["O", "4e", 0, 0.25, 0.4362], ["O", "8g", 0.25, 0.1556, 0.25], ["O", "8g", 0.25, 0.6766, 0.25], ["O", "8h", 0, 0.0685, 0.5545]], "relaxed_in": "r²SCAN", "starting_structure": "a calculated one from the Materials Project"}, "values": {"infrared_active_lines": 28, "strongest_line_cm-1": null, "as_calculated_for_the_unstable_structure": {"strongest_line_cm-1": 194, "its_intensity_km_per_mol": 2527, "total_intensity_km_per_mol": 14496, "highest_polar_longitudinal_frequency_cm-1": 933, "lines": [{"frequency_cm-1": -103, "symmetry": "B1g", "relative_intensity": null, "raman_active": true, "kinetic_energy": "O 100%"}, {"frequency_cm-1": -101, "symmetry": "B3u (∥ a)", "relative_intensity": 19, "raman_active": false, "kinetic_energy": "O 85%"}, {"frequency_cm-1": -91, "symmetry": "B2g", "relative_intensity": null, "raman_active": true, "kinetic_energy": "O 84%, Pr 16%"}, {"frequency_cm-1": 15, "symmetry": "B1u (∥ c)", "relative_intensity": 0, "raman_active": false, "kinetic_energy": "Rb 94%"}, {"frequency_cm-1": 40, "symmetry": "B3u (∥ a)", "relative_intensity": 0, "raman_active": false, "kinetic_energy": "Rb 83%"}, {"frequency_cm-1": 49, "symmetry": "B2u (∥ b)", "relative_intensity": 3, "raman_active": false, "kinetic_energy": "Rb 87%"}, {"frequency_cm-1": 73, "symmetry": "Au", "relative_intensity": null, "raman_active": false, "kinetic_energy": "Rb 100%"}, {"frequency_cm-1": 74, "symmetry": "B1u (∥ c)", "relative_intensity": 0, "raman_active": false, "kinetic_energy": "Rb 87%"}, {"frequency_cm-1": 90, "symmetry": "B3g", "relative_intensity": null, "raman_active": true, "kinetic_energy": "Pr 42%, Nb 40%, O 19%"}, {"frequency_cm-1": 97, "symmetry": "B2u (∥ b)", "relative_intensity": 2, "raman_active": false, "kinetic_energy": "Rb 94%"}, {"frequency_cm-1": 99, "symmetry": "B1g", "relative_intensity": null, "raman_active": true, "kinetic_energy": "Nb 81%, O 19%"}, {"frequency_cm-1": 102, "symmetry": "B3u (∥ a)", "relative_intensity": 3, "raman_active": false, "kinetic_energy": "O 42%, Pr 41%, Nb 15%"}, {"frequency_cm-1": 108, "symmetry": "B3g", "relative_intensity": null, "raman_active": true, "kinetic_energy": "Pr 49%, Nb 46%"}, {"frequency_cm-1": 110, "symmetry": "B2g", "relative_intensity": null, "raman_active": true, "kinetic_energy": "Pr 76%, O 23%"}, {"frequency_cm-1": 121, "symmetry": "Ag", "relative_intensity": null, "raman_active": true, "kinetic_energy": "O 47%, Pr 42%"}, {"frequency_cm-1": 132, "symmetry": "B1u (∥ c)", "relative_intensity": 0, "raman_active": false, "kinetic_energy": "Pr 58%, Nb 34%"}, {"frequency_cm-1": 144, "symmetry": "Au", "relative_intensity": null, "raman_active": false, "kinetic_energy": "O 94%"}, {"frequency_cm-1": 147, "symmetry": "Ag", "relative_intensity": null, "raman_active": true, "kinetic_energy": "Nb 61%, O 30%"}, {"frequency_cm-1": 147, "symmetry": "B2u (∥ b)", "relative_intensity": 0, "raman_active": false, "kinetic_energy": "O 94%"}, {"frequency_cm-1": 155, "symmetry": "Ag", "relative_intensity": null, "raman_active": true, "kinetic_energy": "O 50%, Pr 39%"}, {"frequency_cm-1": 159, "symmetry": "B3g", "relative_intensity": null, "raman_active": true, "kinetic_energy": "Nb 79%, O 18%"}, {"frequency_cm-1": 174, "symmetry": "B1u (∥ c)", "relative_intensity": 21, "raman_active": false, "kinetic_energy": "O 58%, Nb 39%"}, {"frequency_cm-1": 174, "symmetry": "B2u (∥ b)", "relative_intensity": 1, "raman_active": false, "kinetic_energy": "Pr 63%, Nb 27%"}, {"frequency_cm-1": 176, "symmetry": "B3u (∥ a)", "relative_intensity": 87, "raman_active": false, "kinetic_energy": "O 56%, Nb 41%"}, {"frequency_cm-1": 184, "symmetry": "B1g", "relative_intensity": null, "raman_active": true, "kinetic_energy": "O 86%"}, {"frequency_cm-1": 194, "symmetry": "B1u (∥ c)", "relative_intensity": 100, "raman_active": false, "kinetic_energy": "O 71%, Nb 28%"}, {"frequency_cm-1": 194, "symmetry": "B2g", "relative_intensity": null, "raman_active": true, "kinetic_energy": "O 82%, Nb 16%"}, {"frequency_cm-1": 206, "symmetry": "B3u (∥ a)", "relative_intensity": 32, "raman_active": false, "kinetic_energy": "O 97%"}, {"frequency_cm-1": 210, "symmetry": "B3g", "relative_intensity": null, "raman_active": true, "kinetic_energy": "O 88%"}, {"frequency_cm-1": 216, "symmetry": "B1g", "relative_intensity": null, "raman_active": true, "kinetic_energy": "O 97%"}, {"frequency_cm-1": 220, "symmetry": "B3g", "relative_intensity": null, "raman_active": true, "kinetic_energy": "O 88%"}, {"frequency_cm-1": 222, "symmetry": "B1u (∥ c)", "relative_intensity": 2, "raman_active": false, "kinetic_energy": "O 61%, Nb 38%"}, {"frequency_cm-1": 240, "symmetry": "B3u (∥ a)", "relative_intensity": 1, "raman_active": false, "kinetic_energy": "O 97%"}, {"frequency_cm-1": 287, "symmetry": "Au", "relative_intensity": null, "raman_active": false, "kinetic_energy": "O 98%"}, {"frequency_cm-1": 290, "symmetry": "Ag", "relative_intensity": null, "raman_active": true, "kinetic_energy": "O 85%"}, {"frequency_cm-1": 327, "symmetry": "B2u (∥ b)", "relative_intensity": 7, "raman_active": false, "kinetic_energy": "O 81%, Nb 18%"}, {"frequency_cm-1": 339, "symmetry": "B2g", "relative_intensity": null, "raman_active": true, "kinetic_energy": "O 92%"}, {"frequency_cm-1": 344, "symmetry": "Au", "relative_intensity": null, "raman_active": false, "kinetic_energy": "Nb 56%, O 44%"}, {"frequency_cm-1": 349, "symmetry": "B2g", "relative_intensity": null, "raman_active": true, "kinetic_energy": "Nb 58%, O 39%"}, {"frequency_cm-1": 352, "symmetry": "B2u (∥ b)", "relative_intensity": 0, "raman_active": false, "kinetic_energy": "Nb 80%, O 19%"}, {"frequency_cm-1": 359, "symmetry": "Ag", "relative_intensity": null, "raman_active": true, "kinetic_energy": "Nb 74%, O 21%"}, {"frequency_cm-1": 363, "symmetry": "Au", "relative_intensity": null, "raman_active": false, "kinetic_energy": "O 65%, Nb 35%"}, {"frequency_cm-1": 371, "symmetry": "B1u (∥ c)", "relative_intensity": 37, "raman_active": false, "kinetic_energy": "O 96%"}, {"frequency_cm-1": 413, "symmetry": "B3g", "relative_intensity": null, "raman_active": true, "kinetic_energy": "O 99%"}, {"frequency_cm-1": 427, "symmetry": "B2g", "relative_intensity": null, "raman_active": true, "kinetic_energy": "O 81%, Nb 16%"}, {"frequency_cm-1": 434, "symmetry": "B3g", "relative_intensity": null, "raman_active": true, "kinetic_energy": "O 100%"}, {"frequency_cm-1": 449, "symmetry": "B2u (∥ b)", "relative_intensity": 17, "raman_active": false, "kinetic_energy": "O 82%, Nb 15%"}, {"frequency_cm-1": 457, "symmetry": "Ag", "relative_intensity": null, "raman_active": true, "kinetic_energy": "O 94%"}, {"frequency_cm-1": 472, "symmetry": "B1u (∥ c)", "relative_intensity": 0, "raman_active": false, "kinetic_energy": "O 100%"}, {"frequency_cm-1": 489, "symmetry": "Ag", "relative_intensity": null, "raman_active": true, "kinetic_energy": "O 88%"}, {"frequency_cm-1": 509, "symmetry": "B2u (∥ b)", "relative_intensity": 24, "raman_active": false, "kinetic_energy": "O 96%"}, {"frequency_cm-1": 536, "symmetry": "B1g", "relative_intensity": null, "raman_active": true, "kinetic_energy": "O 99%", "motion": "stretches Nb–O"}, {"frequency_cm-1": 546, "symmetry": "B3u (∥ a)", "relative_intensity": 14, "raman_active": false, "kinetic_energy": "O 100%", "motion": "stretches Nb–O"}, {"frequency_cm-1": 586, "symmetry": "B1g", "relative_intensity": null, "raman_active": true, "kinetic_energy": "O 99%", "motion": "stretches Nb–O"}, {"frequency_cm-1": 588, "symmetry": "B3g", "relative_intensity": null, "raman_active": true, "kinetic_energy": "O 98%", "motion": "stretches Nb–O"}, {"frequency_cm-1": 592, "symmetry": "B3u (∥ a)", "relative_intensity": 75, "raman_active": false, "kinetic_energy": "O 99%", "motion": "stretches Nb–O"}, {"frequency_cm-1": 607, "symmetry": "B1u (∥ c)", "relative_intensity": 64, "raman_active": false, "kinetic_energy": "O 99%", "motion": "stretches Nb–O"}, {"frequency_cm-1": 792, "symmetry": "B1u (∥ c)", "relative_intensity": 10, "raman_active": false, "kinetic_energy": "O 85%", "motion": "stretches Nb–O"}, {"frequency_cm-1": 820, "symmetry": "B3g", "relative_intensity": null, "raman_active": true, "kinetic_energy": "O 87%", "motion": "stretches Nb–O"}, {"frequency_cm-1": 858, "symmetry": "B2u (∥ b)", "relative_intensity": 52, "raman_active": false, "kinetic_energy": "O 88%", "motion": "stretches Nb–O"}, {"frequency_cm-1": 902, "symmetry": "B3g", "relative_intensity": null, "raman_active": true, "kinetic_energy": "O 98%", "motion": "stretches Nb–O"}, {"frequency_cm-1": 904, "symmetry": "B1u (∥ c)", "relative_intensity": 1, "raman_active": false, "kinetic_energy": "O 98%", "motion": "stretches Nb–O"}, {"frequency_cm-1": 938, "symmetry": "Ag", "relative_intensity": null, "raman_active": true, "kinetic_energy": "O 85%, Nb 15%", "motion": "stretches Nb–O"}]}}, "ground_state": {"method": "r²SCAN", "program": "our DFT code", "energy_above_hull_meV_per_atom": 25, "magnetic_order_without_4f_moments": "none"}, "notes_on_the_results": {"notes": ["The second strongest line, at 176 cm⁻¹, is 87% as strong as the strongest, so a small error could make them change places. No line or strength counts as a value, since the structure is unstable.", "The Born charges, as means over directions and each element's atoms, are 1.43 for Rb, 3.80 for Pr, 6.31 for Nb and −2.55 for O. A line's dipole needn't follow from the mean Born charges, since their principal values run from 1.21 to 1.86 for Rb, from 2.81 to 4.45 for Pr, from 4.71 to 7.16 for Nb and from −5.91 to −1.11 for O.", "An imaginary frequency means that in r²SCAN the crystal would distort along that vibration. Moving the atoms along the vibration at 103i cm⁻¹ would lower the space group to C2/c."]}, "run_times": {"this_property": ["Our DFT code, r²SCAN DFPT Γ-point phonons, permittivity and Born charges with their ground state (22 atoms, 48 k-points, 192-point k-mesh for the field's response in a reduced basis): 37 min on 16 vCPUs (AMD EPYC)."]}}